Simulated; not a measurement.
{"formula": "K3Co2PaO6", "space_group": "C2/m", "property": "magnetic ordering temperature, exchange couplings and magnons", "method": {"name": "r²SCAN+U (U = 2.3 eV on Co) fit to collinear orders' energies, with a classical Monte Carlo", "program": "The DFT code and UppASD 6.0.2", "known_error": "On oxides and fluorides with a U it was mostly too low, and came within a quarter of the measured ordering temperature for 7 of 9 in our first test but only 1 of 11 in a second, where it gave 0.1 to 2 times the measured one, and it was far too high for a ferromagnetic iodide."}, "notes": ["These values belong to the calculated collinear order, which may well not be the real one, and another order would have others.", "The couplings are from the energies of collinear orders, with the relaxed crystal held. 19 runs were made, in cells of up to 24 atoms. The k-meshes have 30 to 64 points.", "The model leaves out anisotropy, which can hold a collinear order against a small gain.", "The Curie–Weiss temperature is much rougher than an ordering temperature, and can have the wrong sign where couplings compete.", "A coupling's neighbours are the number of such pairs that an atom of its first site has, on average.", "With the same couplings, quantum spins S would have mean-field and Curie–Weiss temperatures (S + 1)/S times as large as these classical ones.", "With a U the couplings and magnons may still be too strong. Classical spins order too low, which can hide that in the temperature.", "The values leave out spin–orbit coupling.", "The remaining notes are on the crystal's structure and ground state.", "Few compounds of Pa have been made, so a missing competing phase is likelier than usual.", "In our tests on oxides, the gap in r²SCAN with a U missed measured ones by 0.5 eV on average, and was about as often too wide as too narrow.", "r²SCAN+U can choose the wrong magnetic order, or give one to a crystal that really has none."], "caution": "Some of these results are doubtful; see the notes after them.", "structure": {"cell": {"a": 5.63, "b": 9.788, "c": 6.415, "beta": 106.66}, "sites": [["K", "2a", 0, 0, 0], ["K", "4g", 0, 0.3238, 0], ["Co", "4h", 0, 0.1665, 0.5], ["Pa", "2d", 0, 0.5, 0.5], ["O", "4i", 0.2298, 0, 0.6878], ["O", "8j", 0.2287, 0.3336, 0.6839]], "relaxed_in": "r²SCAN+U (U = 2.3 eV on Co)", "starting_structure": "a calculated one from the Alexandria database"}, "values": {"curie_temperature_K": null, "mean_field_temperature_K": null, "curie_weiss_temperature_K": 24, "model_keeps_the_order": false, "magnon_bandwidth_meV": null, "mean_spins_with_what_they_induce_μB": {"Co": 3.0}, "chief_couplings": [{"pair": "Co–Co", "distance_Å": 3.26, "neighbours": 1, "J_meV": 2.43}, {"pair": "Co–Co", "distance_Å": 3.26, "neighbours": 2, "J_meV": 2.27}, {"pair": "Co–Co", "distance_Å": 5.65, "neighbours": 4, "J_meV": 0.0}, {"pair": "Co–Co", "distance_Å": 6.43, "neighbours": 2, "J_meV": 0.0}, {"pair": "Co–Co", "distance_Å": 6.51, "neighbours": 2, "J_meV": -0.28}, {"pair": "Co–Co", "distance_Å": 7.2, "neighbours": 2, "J_meV": -0.02}, {"pair": "Co–Co", "distance_Å": 7.22, "neighbours": 2, "J_meV": -0.02}]}, "ground_state": {"method": "r²SCAN+U", "program": "dft", "energy_above_hull_meV_per_atom": 58, "magnetic_order": "ferromagnetic", "kind_of_order_is_decided_in_this_method": false}, "notes_on_the_results": {"notes": ["They are fitted to E = −Σ J e·e over pairs of unit vectors, so a positive J favours parallel spins. There are 9 couplings, out to 7.2 Å, which take in those of longer bonds. Of the couplings, 2 are too small to tell from none, and taken as none. The fit has no separate term for one bond within that reach, at 6.53 Å, so its coupling is either missing or taken in by others. The fit misses the energies by 0.01 meV per spin, where those energies span 6.5 meV per spin.", "All of one atom's couplings add up to: Co +6.33 meV.", "Cooled in UppASD, the model ends in another collinear order, 0.08 meV per spin below this order. That gain is 2.4% of the cooled state's energy. In that state the Co–Co pairs at 7.20 Å that are parallel in this order have a mean cosine of −1.00, and the Co–Co pairs at 7.22 Å that are parallel in this order have a mean cosine of −1.00.", "In a classical Monte Carlo (UppASD) the cooled state orders at 10 K, against 25 K in mean field. Since that state isn't the collinear order that was calculated, neither of its temperatures is given as a value.", "The remaining notes are on the crystal's structure and ground state.", "The magnetic order is undecided, since the lowest states are too close to rank with confidence."]}, "run_times": {"this_property": ["r²SCAN+U single point, 8 runs (spin-polarised): from 55 s (12 atoms, 4×4×4 k-mesh) to 2.2 min (24 atoms, 30 k-points) on 4 vCPUs (Intel Xeon), summing to 13 min.", "r²SCAN+U single point, 11 runs (24 atoms, 32 k-points, spin-polarised): 30 to 71 s each on 16 vCPUs (Intel Xeon), summing to 8.8 min.", "UppASD, classical Heisenberg Monte Carlo temperature scan with the model's ground state (2 spins and 15 couplings per cell, supercells of some thousands of spins): 19 s on 16 vCPUs (Intel Xeon).", "Together these used 3.3 vCPU-hours."]}}